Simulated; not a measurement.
{"formula": "MgTe2O5", "space_group": "Pbcn", "property": "relaxed structure and ground state", "method": {"name": "HSEsol", "program": "dft", "in_general": "The crystal is relaxed with density functional theory in a plane-wave PAW code, using HSEsol, a hybrid of PBEsol with a quarter of exact exchange at short range, with spin. DFT starts from a learned potential's guess (PET-MAD or PET-OMat) where that lies near the starting structure, and from the starting structure too where the guess goes far. A few collinear magnetic orders are tried wherever a moment survives, and the relaxation keeps the starting symmetry unless such an order lowers it. All this is at 0 K, for perfectly ordered crystals, without zero-point energy, spin–orbit coupling, a Hubbard U or long-range dispersion forces. Here r²SCAN relaxes each crystal first and searches its magnetic orders. HSEsol then relaxes it again on a coarser k-mesh, and its energy is corrected to the usual mesh by the change that r²SCAN shows between the two. In HSE06, where we tested it, that leaves an error of about 2 meV per atom in an insulator, and up to 20 in a metal. Where both functionals give a crystal no moments and a gap of over 0.15 eV, and r²SCAN shows that the coarser mesh displaces its structure, that is corrected in the same way.", "caveats": ["HSEsol keeps HSE06's screening length, which HSE06's authors chose partly by its agreement with 13 solids' measured band gaps, and this crystal may have been among them."]}, "structure": {"cell": {"a": 7.235, "b": 10.613, "c": 5.894}, "sites": [["Mg", "4c", 0, 0.0583, 0.25], ["Te", "8d", 0.134, 0.3463, 0.0081], ["O", "4c", 0, 0.4392, 0.25], ["O", "8d", 0.1505, 0.064, 0.5494], ["O", "8d", 0.1898, 0.2082, 0.1898]], "relaxed_in": "HSEsol", "starting_structure": "a measured one from the Crystallography Open Database", "before_relaxation": {"space_group": "Pbcn", "cell": {"a": 7.239, "b": 10.658, "c": 5.988}, "sites": [["Mg", "4c", 0, 0.0567, 0.25], ["Te", "8d", 0.1334, 0.3454, 0.01], ["O", "4c", 0, 0.4375, 0.25], ["O", "8d", 0.1494, 0.0658, 0.5487], ["O", "8d", 0.1906, 0.2054, 0.1816]]}}, "values": {"volume_Å3_per_atom": 14.14, "density_g_per_cm3": 5.28, "formation_energy_eV_per_atom": -1.54, "band_gap_eV": 3.29, "least_direct_gap_eV": 3.29, "magnetic_order": "none"}, "measured": ["Measured at 295 K: a = 7.239 Å, b = 10.658 Å and c = 5.988 Å (Weil, Acta Crystallographica E, 2005; COD 2207243). The relaxed volume is 2.0% smaller. In the measured cell, the relaxed fractional coordinates put every atom within 0.06 Å of its measured place."], "notes_on_the_results": {"notes": ["Relaxed MgTe₂O₅: space group Pbcn, 32 atoms in the primitive cell, 14.14 Å³ per atom, 5.28 g/cm³", "Neighbours: Mg has 6 O (4 at 2.07 and 2 at 2.13 Å). Te has 4 O (3 at 1.84 to 1.99 and 1 at 2.34 Å). O1 has 2 Te at 1.99 Å (120° apart). O2 has 1 Te at 1.84 Å and 2 Mg at 2.07 Å. O3 has 2 Te at 1.86 and 2.34 Å and 1 Mg at 2.13 Å. The shortest Mg–Mg distance is 3.20 Å.", "Formation energy: −1.540 eV per atom, from hcp Mg (space group P6_3/mmc), trigonal Te (space group P3_121) and O₂ molecules.", "Magnetism: no moments.", "r²SCAN had relaxed the crystal to 14.59 Å³ per atom.", "Band gap (HSEsol): 3.29 eV, direct, at Γ. On this structure r²SCAN's gap is 2.73 eV, and direct."]}, "run_times": {"this_calculation": ["The learned potential PET-MAD, first guess at the structure, which DFT may not use (32 atoms): 9 s on 4 vCPUs (AMD EPYC).", "r²SCAN single point, 2 runs (32 atoms): 16 s (18 k-points) and 31 s (24 k-points, spin-polarised) on 4 vCPUs (AMD EPYC).", "r²SCAN single point, 2 runs (32 atoms): 8 s (80 k-points) and 8 s (90 k-points) on 16 vCPUs (AMD EPYC).", "r²SCAN relaxation (32 atoms, 24 k-points, 7 steps): 25 s on 16 vCPUs (Intel Xeon).", "HSEsol relaxation (32 atoms, 18 k-points, 8 steps): 15 min on 16 vCPUs (Intel Xeon).", "r²SCAN single point with band energies (32 atoms, 24 k-points, bands at 57 k-points): 14 s on 16 vCPUs (Intel Xeon).", "r²SCAN single point with band energies (32 atoms, 24 k-points, bands at 4 k-points): 20 s on 4 vCPUs (AMD EPYC).", "HSEsol single point with band energies (32 atoms, 24 k-points, bands at 1 k-point): 2.3 min on 16 vCPUs (Intel Xeon).", "Together these used 4.8 vCPU-hours."]}}